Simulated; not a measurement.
{"step": "CH2CNC* → CH2C* + CN*", "face": "RuAl(100)", "about": "Part of a network of reactions for the thermal atomic layer deposition of RuAl on itself. The slab was cut from the crystal at rev-vdW-DF2's lattice (a = 2.993 Å), and is 8.8 Å thick, with its lowest 57% of atoms held and Al outermost. In rev-vdW-DF2 it had the lowest surface energy of 8 endings of 5 low-index faces that aren't polar, each in its smallest cell, at chemical potentials midway between those of the film's equilibria with its two neighbouring solids. In rev-vdW-DF2's tests of this slab with Cl, CO and an adatom, a finer k-mesh than the energies' moved an energy of adsorption by up to 0.02 eV (0.9%), a wider cell (where the site was the same) by 0.02 eV (0.9%), and more held layers by 0.02 eV (1.2%), where the percentages are of those energies' mean size.", "method": "Plane-wave PAW DFT in our DFT code. rev-vdW-DF2 made the structures and vibrations, from starts that learned potentials proposed, and r²SCAN+rVV10, optB88-vdW and RPBE are single points on those structures. optB88-vdW is close kin to rev-vdW-DF2, so their agreement shows little, and RPBE has no dispersion, so it binds large fragments too weakly. A star marks what is adsorbed. Each fragment is alone in its cell on a clean face, where a film that grows is crowded and rough. Energies are electronic, with no zero-point energy unless they say so. The slab is Al48Ru36, with its lowest 48 atoms held, in a cell of 1.07 nm² by 25 Å, with a dipole correction. Its k-mesh is 2×2 shifted for structures and 3×3 for energies, which are extrapolated from a Gaussian smearing of 0.2 eV. Each energy had a search for lower electronic states. rev-vdW-DF2's also tested for a magnet, and the other methods have spin only where it found one. Wavenumbers are with the slab held still, so by the reduced mass the stretch of a bond to one of its atoms is too low, by up to about half where that atom is much the lighter. Reactants and products are each at their lowest found, and apart, from runs that aren't among those timed here. Atoms count as bonded within 1.22 times the sum of their covalent radii plus 0.1 Å, and hollows of different stacking aren't told apart.", "search": "The learned potential PET-MAD began 18 scans and 40 guesses with the bonds half made, and refined the lowest, which it also tried at 24 other places. Another learned potential climbed from 32 copies of the lowest tops. DFT tried 3 of the lowest paths, and a lower one may exist. Moves between sites and conformers are taken to be faster than the step. One calculator jumped between all these structures, which is the likely cause of any warning on its trajectory's energy.", "known_errors": ["Against 15 barriers of small molecules on Ru, Rh, Ir and NiAl, derived from measurements (three are those of functionals that match molecular beams, one of them RPBE), the mean absolute error was 0.41 eV (46% of the mean size) in rev-vdW-DF2, 0.50 (55%) in r²SCAN+rVV10, 0.35 (39%) in optB88-vdW and 0.16 (18%) in RPBE. On average rev-vdW-DF2 put the 7 from the gas 0.56 eV (77%) too low, the 5 splittings on the surface 0.29 eV (31%) too low and the 3 recombinations 0.28 eV (22%) too high. In rev-vdW-DF2, 29 differences between them of over 0.2 eV (0.87 on average) were 58% off, and 86% had the right sign. So rev-vdW-DF2 missed our pass mark (0.2 eV and 25%, with differences under 50% off and 85% right in sign). RPBE met it. Trends between faces are barely tested. No measured case had a halogen, a precursor or a large ligand, or was on Mo or a silicide.", "A random 162 steps were searched again on PET-MAD alone, about three times as hard and from another seed. In rev-vdW-DF2 its top was over 0.1 eV lower (about 14% of a typical barrier) in 24, and that much higher in 11. Only 10 of the lower ones were converged saddles that lead to the products, and those were at most 0.5 eV lower.", "As a test of the program alone, VASP made r²SCAN+rVV10 single points on the same structures for 1099 steps of smaller fragments without spin. Its barriers differed from our DFT code's by a mean 0.004 eV (0.6% of their mean size), and by at most 0.03."], "outcome": "The top is a saddle that was converged on DFT's forces, with a negative curvature along its mode. DFT relaxations from its two sides gave the structures before and after it. Those could stop at 0.05 eV/Å, so either may be a shelf and no true minimum.", "top_above_the_reactants_eV": {"rev-vdW-DF2": 1.13, "r²SCAN+rVV10": 1.14, "optB88-vdW": 1.28, "RPBE": 1.53, "range": "0.40 eV, 31% of their mean size (0.15 eV without RPBE)"}, "reaction_energy_eV": {"rev-vdW-DF2": -0.19, "r²SCAN+rVV10": -0.23, "optB88-vdW": -0.19, "RPBE": -0.21, "range": "0.04 eV, 20% of their mean size (0.04 eV without RPBE)", "signs": "agree"}, "rates": {"about": "By transition-state theory, at kT/h over the highest in free energy of the top and the two sides, with no tunnelling, diffusion or count of equivalent paths. Where two fragments meet, a constant is per site, and is to be multiplied by both coverages. The adsorbate's atoms vibrate harmonically on a rigid slab, with imaginary modes and those under 50 cm⁻¹ raised to that, which understates the entropy of what is loosely bound.", "°C": [200, 300, 400], "forward": {"rev-vdW-DF2_zero_point_change_to_the_top_eV": -0.1, "rev-vdW-DF2_prefactor_over_the_top_at_300_°C_per_s": "5.6e+11", "log10_rate_constant_per_s": {"rev-vdW-DF2": [0.8, 2.7, 4.1], "r²SCAN+rVV10": [0.7, 2.6, 4.0], "optB88-vdW": [-0.7, 1.4, 3.0], "RPBE": [-3.4, -0.8, 1.1], "range": [4.2, 3.5, 3.0], "range_without_RPBE": [1.5, 1.3, 1.1]}}, "backward": {"rev-vdW-DF2_zero_point_change_to_the_top_eV": -0.03, "rev-vdW-DF2_prefactor_over_the_top_at_300_°C_per_s": "1.4e+11", "log10_rate_constant_per_s": {"rev-vdW-DF2": [-2.5, -0.1, 1.5], "r²SCAN+rVV10": [-3.0, -0.6, 1.1], "optB88-vdW": [-4.1, -1.5, 0.4], "RPBE": [-7.0, -3.9, -1.7], "range": [4.5, 3.8, 3.2], "range_without_RPBE": [1.6, 1.4, 1.1]}}}, "in_rev-vdW-DF2": {"apart": {"CH2CNC*": "C to 1 Al (×2)", "CH2C*": "C to 2 Al and 1 Ru; C to 1 Al", "CN*": "C to 1 Al"}, "along_the_path": {"before": {"eV_against_the_top_on_the_structures_mesh": -0.25, "parting_N2–C3_Å": 1.45, "bonded": "C to 2 Al and 1 Ru (×2); N to 1 Al; C to 1 Al"}, "top": {"eV_against_the_top_on_the_structures_mesh": 0.0, "parting_N2–C3_Å": 1.9, "bonded": "C to 2 Al and 1 Ru; N to 1 Al; C to 3 Al and 1 Ru; C to 1 Al"}, "after": {"eV_against_the_top_on_the_structures_mesh": -0.9, "parting_N2–C3_Å": 3.04, "bonded": "C to 3 Al and 1 Ru; N to 1 Al; C to 2 Al and 1 Ru; C to 1 Al"}}, "at_the_top": {"bonds_to_the_slab_Å": {"C1–Al(s)": [2.02, 2.11], "C1–Ru(s)": [2.13], "N2–Al(s)": [2.01], "C3–Al(s)": [1.93, 2.33, 2.42], "C3–Ru(s)": [2.3], "C4–Al(s)": [2.1]}, "own_bonds_Å": {"C1–N2": 1.29, "C3–C4": 1.46, "C4–H5": 1.12, "C4–H6": 1.1}, "bader_charge_e": -3.08, "bader_charges_e": {"C1": -0.36, "N2": -1.21, "C3": -0.93, "C4": -0.52, "H5": -0.08, "H6": 0.01}, "work_function_eV": {"clean": 3.36, "with_it": 4.0}, "d_band_centre_of_the_bonded_atoms_when_clean_eV": -1.24, "largest_move_of_a_slab_atom_Å": 0.22, "wavenumbers_cm-1": "339i 176 208 275 309 332 418 466 481 538 612 853 1009 1138 1348 1411 2698 2959", "structure_Å": "C1 0.00 0.00 0.89; N2 0.86 -0.50 1.71; C3 1.62 -2.10 1.04; C4 2.46 -2.90 1.91; H5 3.52 -2.57 2.08; H6 2.03 -3.21 2.88; Ru(s) -0.28 -0.41 -1.18; Al(s) -0.73 1.73 0.14; Al(s) 1.96 0.00 0.11; Ru(s) 2.18 -2.07 -1.20; Al(s) 2.62 -4.15 0.22; Al(s) 0.02 -2.63 0.09"}}, "run_times": ["a search for a fragment's poses with the learned potential PET-MAD (90 atoms): 378 s on 16 vCPUs (Intel Xeon).", "a search for a step's saddles with the learned potential PET-MAD (90 atoms): 923 s on 16 vCPUs (Intel Xeon).", "rev-vdW-DF2 search for a saddle and its ends in our DFT code, with the learned potential PET-MAD choosing the steps, 2 runs (90 atoms): 349 to 395 s each on 16 vCPUs (AMD EPYC).", "rev-vdW-DF2 relaxation of a slab in our DFT code (84 atoms): 28 s on 16 vCPUs (AMD EPYC).", "rev-vdW-DF2 single point on a slab in our DFT code, with a search for lower electronic states, 3 runs (84 to 90 atoms): 19 to 203 s each on 16 vCPUs (AMD EPYC).", "r²SCAN+rVV10 single point on a slab in our DFT code, with a search for lower electronic states, 2 runs (84 to 90 atoms): 89 to 293 s each on 16 vCPUs (AMD EPYC, Intel Xeon).", "optB88-vdW single point on a slab in our DFT code, with a search for lower electronic states, 2 runs (84 to 90 atoms): 42 to 232 s each on 16 vCPUs (AMD EPYC, Intel Xeon).", "RPBE single point on a slab in our DFT code, with a search for lower electronic states, 2 runs (84 to 90 atoms): 21 to 31 s each on 16 vCPUs (AMD EPYC).", "searches for saddles and their ends with a learned potential, and not DFT (90 atoms): 6 s on one shared H100.", "rev-vdW-DF2 force constants of an adsorbate by finite differences in our DFT code (90 atoms): 400 s on 16 vCPUs (AMD EPYC)."]}